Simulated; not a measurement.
{"formula": "YScPt6", "space_group": "P4/mmm", "property": "plasma frequency and Fermi velocity", "method": {"name": "r²SCAN", "program": "The DFT code and BoltzTraP2 26.3.1", "known_error": "In our tests on 28 metals, its plasma frequencies missed the measured ones by 13% in the median and were mostly too high, most of all in the magnets Fe and FeSn, at 1.7 and 2.6 times the measured."}, "notes": ["BoltzTraP2 interpolated the bands from 369 irreducible k-points. The sums over the Fermi surface are at 300 K, without spin–orbit coupling. The plasma frequency is Drude's, unscreened. All electrons are taken to have one mean free path λ, which isn't calculated. Correlations that make electrons heavier are left out."], "values": {"plasma_frequency_eV": 4.49, "rms_fermi_velocity_1e5_m_per_s": 4.06, "resistivity_times_mean_free_path_1e-16_ohm_m2": 11.2, "lowest_plasma_frequency_eV": 4.05, "highest_plasma_frequency_eV": 4.69, "resistivity_times_mean_free_path_along_best_axis_1e-16_ohm_m2": 10.5, "resistivity_times_mean_free_path_along_worst_axis_1e-16_ohm_m2": 12.8}, "structure": {"cell": {"a": 4.041, "c": 8.07}, "sites": [["Y", "1a", 0, 0, 0], ["Sc", "1b", 0, 0, 0.5], ["Pt", "1c", 0.5, 0.5, 0], ["Pt", "1d", 0.5, 0.5, 0.5], ["Pt", "4i", 0, 0.5, 0.2595]], "relaxed_in": "r²SCAN", "starting_structure": "a calculated one from the Alexandria database"}, "ground_state": {"method": "r²SCAN", "program": "dft", "energy_above_hull_meV_per_atom": 6, "magnetic_order": "none"}, "notes_on_the_results": {"notes": ["The plasma frequency is 4.69 eV in the ab plane and 4.05 along c, with a root mean square of 4.49. On their own k-mesh, these sums have 0.77 states per eV and atom at the Fermi level.", "The resistivity times λ is 10.5 × 10⁻¹⁶ Ω m² in the ab plane and 12.8 along c, with a harmonic mean of 11.2."]}, "run_times": {"this_property": ["r²SCAN single point with band energies, 2 runs (8 atoms, 384 k-points): 18 s (bands at 65 k-points) and 19 s (bands at 160 k-points) on 4 vCPUs (AMD EPYC).", "r²SCAN single point with band energies, 3 runs (8 atoms, 384 k-points): from 8 s (bands at 369 k-points) to 16 s (bands at 320 k-points) on 16 vCPUs (AMD EPYC), summing to 37 s.", "BoltzTraP2, band interpolation and Boltzmann transport, 3 runs (8 atoms, 6 bands): from 7 s (65 irreducible k-points) to 10 s (369 irreducible k-points) on 4 vCPUs (AMD EPYC), summing to 24 s.", "Together these used 14 vCPU-minutes."]}}